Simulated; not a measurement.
{"material": "amorphous Zr₀.₈Er₀.₂O₁.₉ on monolayer MoS₂", "family": "amorphous insulators on monolayer channels", "design": {"channel": "MoS2", "host": "Zr", "guest": "Er", "share": 0.2, "nitrogen": 0}, "what": "one periodic stack of amorphous Zr₀.₈Er₀.₂O₁.₉ and monolayer MoS₂, with two interfaces", "formula": "Er8Mo12Zr32H8O80S24", "method": "A stack is periodic, with one perfect trigonal prismatic sheet of 12 formula units between the two faces of a film of the insulator. The film was melted and quenched alone by the learned potential PET-MAD, with every mass set to 25 u, and four hydrogens on each face, which extra anions balance (two H₂O in an oxide). Restraints kept it within 21 Å, the anions apart, and each hydrogen on an anion near its face. That potential, with D3's dispersion, laid the sheet on the film and set the stack's height. Then r²SCAN+rVV10 relaxed its atoms for up to about eight steps at Γ, and r²SCAN at one other k-point lined up the sheet and the film's middle by the potentials at their atoms. The insulator's edges are medians over 6 cells of the glass alone, which PET-MAD quenched and r²SCAN relaxed. They are from PBE0 with 1/ε∞ of exact exchange, in one snapshot of PET-MAD's zero-point and 300 K vibrations. The sheet is cut from the 2H crystal, as r²SCAN+rVV10 relaxes that. Its edges are the free sheet's in HSE06, each moved as spin–orbit coupling moves r²SCAN's. The code is our DFT code, but for the crystal, the spin–orbit shifts and the glass's ε∞, which are VASP's.", "check_against_measurements": {"summary": "This method failed its check, against 20 barriers for holes by photoemission on MoS₂ and WS₂ of one or more layers. A change of insulator was 1.31 eV off (root mean square), where 0.5 was allowed and predicting no change gives 1.28. The values were 1.0 eV off, and the worst, one each of TiO₂ and ZnO, 2.5 eV. Three changes of channel on silica were 0.95 eV off, against 0.57. Six conduction edges by internal photoemission were from 0.4 eV too low to 1.4 eV too high. These figures are from before hydrogen was tethered to the anions in the melt. The channel's gap, which the barrier for electrons subtracts, is unchecked, as are the density, the permittivity and the bonds.", "properties": {}}, "known_limit": "Where our DFT code holds a lanthanide's 4f shell in the core, it uses pslibrary's PAW files with an added f projector. That projector was set by agreement with VASP, so a repeat in VASP isn't wholly independent.", "caveats": ["The barriers rest on the dipoles of the film's faces, which the potential and the assumed amount of hydrogen set, and the standard errors leave that out. The potential feels no long-range field, and nothing keeps a film unpolarised. So a stack's barriers are for the film's middle, between faces whose own can differ by 2 eV. An insulator that is grown on a sheet may meet it quite differently, and its screening of the sheet's gap isn't included.", "A stack has a gap if r²SCAN gives it over 0.3 eV at its one k-point. The others are averaged in, and the mean is unsound if they are the majority.", "The learned potential treated Er as Y. DFT has Er with its 4f shell in the core, so the edges leave out any 4f levels.", "By our own rule, a cell is partly crystallised if its cations' strongest Bragg peak is over half a perfect crystal's. Glassy ones have 0.15 to 0.4 of it, and some lie between.", "The hybrid's gaps of these glasses can miss those of real films by about 2 eV either way. Silica's is 9.9 eV against a measured 8.9 (Afanas'ev and Stesmans, 2000).", "The quick quench leaves defects in some films, such as molecules of water, or silicon with under four anions."], "against_photoemission": "This very pair wasn't compared. In the check's ZrO₂ on monolayer MoS₂, the barrier for holes is 1.51 eV below one group's measured value. In the check's ZrO₂ on multilayer MoS₂, the barrier for holes is 0.23 eV above one group's measured value. Those two groups' measurements conflict by about 1.7 eV, once the calculated change with thickness is allowed for. This design may miss by another amount.", "this_stack": {"electron_barrier_ev": 1.907, "hole_barrier_ev": 1.597, "r2scan_gap_at_one_k_point_ev": 2.119}, "mean_of_all_stacks": {"electron_barrier_ev": 2.247, "hole_barrier_ev": 1.257, "percent_with_a_gap": 100.0}, "partly_crystallised": false, "strongest_bragg_peak_of_the_cations": 0.206, "closest_pair_across_without_hydrogen": {"atoms": "S–O", "angstrom": 2.93}, "hydrogens_on_no_anion": 0, "oxygens_with_two_or_more_hydrogens": 0, "quench_ps": 13.8, "structure_from_learned_potential": {"lattice_angstrom": [[11.0, 0.0, 0.0], [-5.5, 9.526, 0.0], [0.0, 0.0, 25.546]], "sites_fractional": [["Mo", 0.1633, 0.6682, 0.0621], ["S", 0.8302, 0.3349, 0.0015], ["S", 0.8318, 0.3352, 0.1222], ["Mo", 0.3298, 0.0007, 0.0626], ["S", 0.9967, 0.6688, 0.0018], ["S", 0.9976, 0.6684, 0.1236], ["Mo", 0.1624, 0.1672, 0.0624], ["S", 0.8305, 0.8356, 0.0025], ["S", 0.8307, 0.8359, 0.1244], ["Mo", 0.3298, 0.5017, 0.0622], ["S", 0.9963, 0.1668, 0.0015], ["S", 0.9974, 0.1692, 0.1234], ["Mo", 0.497, 0.835, 0.0628], ["S", 0.1637, 0.502, 0.001], ["S", 0.1627, 0.5023, 0.1225], ["Mo", 0.4962, 0.3335, 0.062], ["S", 0.1628, 0.0005, 0.002], ["S", 0.1642, 0.002, 0.1239], ["Mo", 0.6634, 0.6695, 0.0634], ["S", 0.3294, 0.3341, 0.0014], ["S", 0.3304, 0.3342, 0.1223], ["Mo", 0.8306, 0.0021, 0.0631], ["S", 0.4978, 0.6693, 0.0019], ["S", 0.4958, 0.6683, 0.1237], ["Mo", 0.6628, 0.167, 0.0622], ["S", 0.3309, 0.8349, 0.0017], ["S", 0.3296, 0.8339, 0.1234], ["Mo", 0.8309, 0.5024, 0.0627], ["S", 0.496, 0.1668, 0.0013], ["S", 0.4964, 0.1681, 0.1231], ["Mo", 0.9971, 0.8349, 0.0632], ["S", 0.6638, 0.5037, 0.0029], ["S", 0.6624, 0.5005, 0.1232], ["Mo", 0.998, 0.3344, 0.0618], ["S", 0.664, 0.0008, 0.0019], ["S", 0.6634, 0.0019, 0.1236], ["O", 0.3908, 0.9886, 0.2556], ["O", 0.6532, 0.3666, 0.8942], ["O", 0.6864, 0.7015, 0.5181], ["Zr", 0.2856, 0.8667, 0.5115], ["Zr", 0.755, 0.9432, 0.728], ["Zr", 0.9528, 0.4462, 0.4863], ["Zr", 0.8309, 0.4861, 0.268], ["O", 0.3462, 0.7127, 0.2904], ["O", 0.6999, 0.3678, 0.3298], ["Zr", 0.4539, 0.1859, 0.6292], ["O", 0.0564, 0.6684, 0.5305], ["O", 0.3044, 0.8288, 0.3993], ["O", 0.0921, 0.929, 0.7348], ["Zr", 0.3982, 0.722, 0.3654], ["O", 0.1928, 0.9792, 0.4773], ["Zr", 0.0627, 0.0401, 0.4281], ["O", 0.956, 0.4525, 0.6604], ["O", 0.6173, 0.1869, 0.5905], ["O", 0.3435, 0.5086, 0.3714], ["O", 0.1614, 0.9639, 0.374], ["Er", 0.9006, 0.8075, 0.2817], ["O", 0.8051, 0.9439, 0.26], ["Zr", 0.0818, 0.2628, 0.7859], ["Zr", 0.4155, 0.6594, 0.6509], ["O", 0.6515, 0.6624, 0.6421], ["O", 0.0589, 0.7572, 0.6393], ["O", 0.5021, 0.7119, 0.4374], ["Zr", 0.4991, 0.7105, 0.5163], ["O", 0.941, 0.0676, 0.7645], ["O", 0.4124, 0.4736, 0.496], ["Zr", 0.5621, 0.096, 0.7512], ["O", 0.8245, 0.6148, 0.7026], ["O", 0.0841, 0.2736, 0.7003], ["Zr", 0.7113, 0.801, 0.4058], ["O", 0.1302, 0.4396, 0.4659], ["O", 0.4622, 0.0237, 0.4831], ["Zr", 0.4423, 0.4356, 0.4242], ["O", 0.5585, 0.468, 0.7856], ["O", 0.4847, 0.1785, 0.8058], ["Zr", 0.1, 0.0991, 0.6921], ["Er", 0.8326, 0.9752, 0.5272], ["Zr", 0.0999, 0.7303, 0.3693], ["O", 0.0219, 0.4042, 0.7802], ["O", 0.8944, 0.3755, 0.4058], ["Er", 0.5993, 0.2363, 0.509], ["Zr", 0.1326, 0.3806, 0.3904], ["Zr", 0.6518, 0.3809, 0.8183], ["O", 0.1458, 0.5707, 0.3582], ["O", 0.5368, 0.3772, 0.6598], ["O", 0.4265, 0.5621, 0.7109], ["O", 0.4269, 0.2624, 0.5594], ["O", 0.198, 0.493, 0.6235], ["Er", 0.3813, 0.0797, 0.4108], ["O", 0.3102, 0.6979, 0.5311], ["Zr", 0.7718, 0.1505, 0.4109], ["Zr", 0.928, 0.4806, 0.7389], ["O", 0.7852, 0.1404, 0.3251], ["Zr", 0.2226, 0.8635, 0.6936], ["O", 0.9068, 0.944, 0.6669], ["O", 0.7419, 0.9722, 0.4485], ["O", 0.605, 0.8901, 0.5593], ["O", 0.5835, 0.0999, 0.3872], ["O", 0.0154, 0.5118, 0.2475], ["Zr", 0.2343, 0.0167, 0.2941], ["Zr", 0.0962, 0.604, 0.6067], ["O", 0.432, 0.5756, 0.5819], ["O", 0.7872, 0.131, 0.6827], ["O", 0.0618, 0.8801, 0.8324], ["O", 0.2784, 0.4626, 0.2245], ["Zr", 0.9799, 0.2803, 0.636], ["O", 0.7486, 0.7627, 0.7545], ["O", 0.4044, 0.1605, 0.3293], ["O", 0.7682, 0.4732, 0.4878], ["Er", 0.2121, 0.403, 0.5454], ["O", 0.9709, 0.6416, 0.434], ["O", 0.2467, 0.257, 0.4133], ["Zr", 0.6011, 0.5469, 0.7139], ["Er", 0.5818, 0.5029, 0.5762], ["O", 0.0777, 0.6921, 0.7403], ["O", 0.3051, 0.9646, 0.5753], ["O", 0.8947, 0.9239, 0.3585], ["O", 0.8008, 0.6244, 0.2352], ["Er", 0.59, 0.1468, 0.3018], ["Zr", 0.7651, 0.478, 0.3964], ["O", 0.9532, 0.8722, 0.5634], ["O", 0.8866, 0.6237, 0.3376], ["O", 0.2771, 0.0943, 0.8796], ["O", 0.6398, 0.9855, 0.7771], ["O", 0.6953, 0.2896, 0.2333], ["O", 0.1225, 0.2129, 0.6048], ["O", 0.9795, 0.1675, 0.3947], ["O", 0.077, 0.0453, 0.2724], ["Zr", 0.9426, 0.1073, 0.3123], ["Zr", 0.26, 0.0572, 0.8026], ["Zr", 0.8861, 0.6976, 0.5081], ["O", 0.0901, 0.321, 0.3112], ["Er", 0.1696, 0.0648, 0.5583], ["Zr", 0.8676, 0.7479, 0.6356], ["O", 0.722, 0.3075, 0.7547], ["O", 0.3386, 0.9506, 0.7604], ["O", 0.5344, 0.3133, 0.4324], ["Zr", 0.6484, 0.0312, 0.6217], ["O", 0.8106, 0.5947, 0.5806], ["O", 0.6561, 0.5871, 0.4021], ["O", 0.1286, 0.2605, 0.859], ["O", 0.2823, 0.7421, 0.653], ["O", 0.8997, 0.8522, 0.4562], ["O", 0.0569, 0.125, 0.4992], ["O", 0.604, 0.8194, 0.3466], ["O", 0.5835, 0.8587, 0.6714], ["O", 0.4905, 0.0518, 0.6753], ["O", 0.0054, 0.4091, 0.5601], ["O", 0.8535, 0.558, 0.8033], ["O", 0.2276, 0.196, 0.7617], ["Zr", 0.9281, 0.75, 0.7707], ["O", 0.7915, 0.2348, 0.487], ["O", 0.8418, 0.1217, 0.5872], ["Zr", 0.1855, 0.5194, 0.2743], ["O", 0.1107, 0.8071, 0.2935], ["O", 0.2466, 0.0667, 0.655], ["H", 0.3666, 0.8924, 0.2486], ["H", 0.3165, 0.4207, 0.2018], ["H", 0.7062, 0.2675, 0.1977], ["H", 0.7099, 0.903, 0.2732], ["H", 0.3693, 0.1454, 0.8949], ["H", 0.0623, 0.8683, 0.8697], ["H", 0.1761, 0.239, 0.8858], ["H", 0.6781, 0.4176, 0.9266]]}, "structure_after_r2scan": {"lattice_angstrom": [[11.0, 0.0, 0.0], [-5.5, 9.526, 0.0], [0.0, 0.0, 25.546]], "sites_fractional": [["Mo", 0.1587, 0.6583, 0.0631], ["S", 0.8257, 0.3251, 0.0024], ["S", 0.8274, 0.3249, 0.1239], ["Mo", 0.3255, 0.9911, 0.064], ["S", 0.9917, 0.6589, 0.0025], ["S", 0.9932, 0.6579, 0.1251], ["Mo", 0.1588, 0.1577, 0.064], ["S", 0.8256, 0.825, 0.0034], ["S", 0.826, 0.8257, 0.1259], ["Mo", 0.3258, 0.4918, 0.0637], ["S", 0.9925, 0.157, 0.0025], ["S", 0.9932, 0.1593, 0.1252], ["Mo", 0.4923, 0.8249, 0.0642], ["S", 0.1598, 0.4917, 0.0019], ["S", 0.1582, 0.4921, 0.1237], ["Mo", 0.4923, 0.3242, 0.0637], ["S", 0.1581, 0.9905, 0.0031], ["S", 0.1593, 0.9914, 0.1255], ["Mo", 0.659, 0.6593, 0.0648], ["S", 0.3254, 0.3243, 0.0026], ["S", 0.3263, 0.3245, 0.1245], ["Mo", 0.8262, 0.992, 0.0643], ["S", 0.4932, 0.6589, 0.0031], ["S", 0.4913, 0.658, 0.1256], ["Mo", 0.6587, 0.1579, 0.0635], ["S", 0.3265, 0.8255, 0.0026], ["S", 0.3246, 0.8238, 0.1251], ["Mo", 0.8264, 0.4921, 0.064], ["S", 0.4917, 0.1573, 0.0024], ["S", 0.4921, 0.1578, 0.1249], ["Mo", 0.992, 0.8246, 0.0645], ["S", 0.6594, 0.4938, 0.0041], ["S", 0.6586, 0.4906, 0.1252], ["Mo", 0.9932, 0.3247, 0.0631], ["S", 0.6593, 0.9911, 0.0029], ["S", 0.659, 0.9921, 0.1253], ["O", 0.4009, 0.988, 0.2605], ["O", 0.6506, 0.3666, 0.8942], ["O", 0.6867, 0.703, 0.5182], ["Zr", 0.2892, 0.8718, 0.5096], ["Zr", 0.7555, 0.9451, 0.7261], ["Zr", 0.9543, 0.4473, 0.4878], ["Zr", 0.8324, 0.4941, 0.2699], ["O", 0.3489, 0.713, 0.2907], ["O", 0.7074, 0.3709, 0.3329], ["Zr", 0.4543, 0.1888, 0.6266], ["O", 0.0537, 0.6633, 0.5303], ["O", 0.3029, 0.8288, 0.4022], ["O", 0.0957, 0.9349, 0.7336], ["Zr", 0.4003, 0.7265, 0.3665], ["O", 0.1895, 0.9769, 0.4772], ["Zr", 0.0646, 0.0431, 0.4281], ["O", 0.9603, 0.456, 0.6595], ["O", 0.6171, 0.1879, 0.5882], ["O", 0.3338, 0.5103, 0.3758], ["O", 0.1656, 0.9658, 0.3735], ["Er", 0.9066, 0.8146, 0.2845], ["O", 0.8106, 0.9464, 0.2614], ["Zr", 0.0829, 0.2663, 0.7835], ["Zr", 0.4185, 0.6614, 0.6496], ["O", 0.6522, 0.6646, 0.641], ["O", 0.0611, 0.7593, 0.6379], ["O", 0.5062, 0.7254, 0.438], ["Zr", 0.497, 0.7089, 0.5163], ["O", 0.9431, 0.0711, 0.7615], ["O", 0.4085, 0.4754, 0.4938], ["Zr", 0.5634, 0.1, 0.7491], ["O", 0.8261, 0.6171, 0.7015], ["O", 0.0844, 0.2764, 0.6981], ["Zr", 0.7121, 0.8022, 0.4067], ["O", 0.132, 0.4393, 0.468], ["O", 0.4628, 0.0336, 0.4827], ["Zr", 0.4334, 0.4271, 0.4233], ["O", 0.5631, 0.4731, 0.7848], ["O", 0.4858, 0.1833, 0.8039], ["Zr", 0.1008, 0.1026, 0.6898], ["Er", 0.8321, 0.9707, 0.5268], ["Zr", 0.1006, 0.7397, 0.3705], ["O", 0.0228, 0.408, 0.7789], ["O", 0.9082, 0.3791, 0.4061], ["Er", 0.6007, 0.2426, 0.5083], ["Zr", 0.1158, 0.3932, 0.3902], ["Zr", 0.6544, 0.3852, 0.8179], ["O", 0.142, 0.5786, 0.3552], ["O", 0.5399, 0.381, 0.6578], ["O", 0.429, 0.5642, 0.7095], ["O", 0.4337, 0.271, 0.5574], ["O", 0.203, 0.4959, 0.622], ["Er", 0.3835, 0.0889, 0.411], ["O", 0.3122, 0.704, 0.5331], ["Zr", 0.7719, 0.1515, 0.4112], ["Zr", 0.9286, 0.484, 0.7376], ["O", 0.7865, 0.1427, 0.3256], ["Zr", 0.2252, 0.8677, 0.6913], ["O", 0.9075, 0.946, 0.6649], ["O", 0.7499, 0.9786, 0.4486], ["O", 0.6066, 0.8901, 0.5579], ["O", 0.5816, 0.0975, 0.3874], ["O", 0.0131, 0.5158, 0.2461], ["Zr", 0.2405, 0.0205, 0.2943], ["Zr", 0.1012, 0.6067, 0.606], ["O", 0.4317, 0.5715, 0.581], ["O", 0.7883, 0.1349, 0.6803], ["O", 0.0657, 0.8857, 0.8312], ["O", 0.2756, 0.4626, 0.2229], ["Zr", 0.9786, 0.2809, 0.6338], ["O", 0.7511, 0.7661, 0.7525], ["O", 0.4093, 0.1659, 0.3298], ["O", 0.7689, 0.4749, 0.488], ["Er", 0.2148, 0.4027, 0.5461], ["O", 0.9696, 0.6418, 0.434], ["O", 0.2549, 0.2395, 0.4146], ["Zr", 0.6035, 0.5485, 0.7125], ["Er", 0.5844, 0.506, 0.5762], ["O", 0.0784, 0.6966, 0.7391], ["O", 0.3052, 0.9679, 0.574], ["O", 0.8974, 0.9287, 0.3597], ["O", 0.8049, 0.6339, 0.2374], ["Er", 0.5948, 0.1526, 0.304], ["Zr", 0.763, 0.4844, 0.3984], ["O", 0.9557, 0.8744, 0.5627], ["O", 0.885, 0.6334, 0.3391], ["O", 0.2769, 0.1113, 0.8771], ["O", 0.6407, 0.9892, 0.7749], ["O", 0.6915, 0.2977, 0.236], ["O", 0.1248, 0.2142, 0.6031], ["O", 0.9851, 0.1752, 0.3945], ["O", 0.0817, 0.0491, 0.2744], ["Zr", 0.947, 0.1131, 0.3125], ["Zr", 0.2618, 0.063, 0.8002], ["Zr", 0.8878, 0.6989, 0.5077], ["O", 0.0907, 0.3287, 0.3107], ["Er", 0.1663, 0.0623, 0.5575], ["Zr", 0.8692, 0.7501, 0.6349], ["O", 0.723, 0.3121, 0.7535], ["O", 0.3405, 0.9561, 0.7583], ["O", 0.5405, 0.3163, 0.4321], ["Zr", 0.6494, 0.0332, 0.6192], ["O", 0.8097, 0.5966, 0.5803], ["O", 0.6499, 0.5861, 0.4021], ["O", 0.1235, 0.248, 0.8562], ["O", 0.2854, 0.7444, 0.6532], ["O", 0.8988, 0.851, 0.4563], ["O", 0.0543, 0.1219, 0.4995], ["O", 0.6054, 0.8179, 0.3467], ["O", 0.5863, 0.8625, 0.6696], ["O", 0.4899, 0.0545, 0.6732], ["O", 0.0074, 0.4071, 0.5606], ["O", 0.8554, 0.5623, 0.8023], ["O", 0.2307, 0.2011, 0.7587], ["Zr", 0.9317, 0.7551, 0.7696], ["O", 0.7886, 0.239, 0.486], ["O", 0.8426, 0.1195, 0.5849], ["Zr", 0.1843, 0.5245, 0.2728], ["O", 0.1118, 0.8103, 0.2936], ["O", 0.2464, 0.0698, 0.6519], ["H", 0.3779, 0.8909, 0.2557], ["H", 0.334, 0.4246, 0.2135], ["H", 0.7034, 0.2776, 0.2003], ["H", 0.7148, 0.9045, 0.2743], ["H", 0.3691, 0.1612, 0.8926], ["H", 0.0646, 0.878, 0.8687], ["H", 0.1736, 0.2127, 0.8767], ["H", 0.6574, 0.4162, 0.926]]}, "definitions": "The barrier for holes is the channel's valence edge less the insulator's, and that for electrons is the insulator's conduction edge less the channel's. By our own rule, the glass's valence edge passes over one filled level for every 20 anions, which in oxides usually puts it 0.2 to 0.7 eV under the highest, and with nitrogen can put it further. Its conduction edge passes over up to as many empty levels that are spread over fewer than ten atoms.", "run_times": ["r²SCAN and HSE06 on the channel in our DFT code, 2 runs (3 to 12 atoms): 8 to 30 s each on 16 vCPUs (AMD EPYC, Intel Xeon).", "melt, quench and vibrations of the glass with PET-MAD, 6 runs (87 atoms): 1,726 to 1,826 s each on 4 vCPUs (AMD EPYC).", "r²SCAN relaxation of the glass in our DFT code, 6 runs (87 atoms): 86 to 186 s each on 16 vCPUs (AMD EPYC).", "levels of the glass in our DFT code, once with HSE06 and twice with dielectric-dependent PBE0, 6 runs (87 atoms): 162 to 444 s each on 16 vCPUs (AMD EPYC, Intel Xeon).", "melt and quench of the film with PET-MAD, 16 runs (128 atoms): 2,053 to 2,733 s each on 4 vCPUs (AMD EPYC).", "relaxation of the sheet on the film with PET-MAD and D3, 16 runs (164 atoms): 289 to 742 s each on 4 vCPUs (AMD EPYC, Intel Xeon).", "r²SCAN+rVV10 relaxation of the stack in our DFT code, 16 runs (164 atoms): 76 to 183 s each on 16 vCPUs (AMD EPYC, Intel Xeon)."]}